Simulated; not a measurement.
{"formula": "TiCoSn", "space_group": "F-43m", "property": "relaxed structure and ground state", "method": {"name": "r²SCAN+rVV10", "program": "dft", "spin_orbit_shift_from": {"band gap": "r²SCAN+rVV10+SOC", "formation energy": "r²SCAN+rVV10+SOC"}, "in_general": "The crystal is relaxed with density functional theory in a plane-wave PAW code, using r²SCAN+rVV10, with spin. That is r²SCAN, a meta-GGA functional, with the nonlocal rVV10 term for dispersion forces. DFT starts from a learned potential's guess (PET-MAD or PET-OMat) where that lies near the starting structure, and from the starting structure too where the guess goes far. A few collinear magnetic orders are tried wherever a moment survives, and the relaxation keeps the starting symmetry unless such an order lowers it. All this is at 0 K, for perfectly ordered crystals, without zero-point energy, spin–orbit coupling or a Hubbard U.", "caveats": ["In our tests, without rVV10, r²SCAN made most magnetic metals' net moments too large, a few by over half. A weak moment can be several times too large, and even a large one may not be real.", "r²SCAN puts the magnetic metals Cr, Fe and Co too low in energy beside many of their compounds, so one that has been made can seem unstable, most of all where that element is among its competing phases. In our tests, the formation energies of CoSb, Co₂P, Zr₂Co, HfCo₂, FeGe, FeSi and Cr₃Si lay about 0.1 to 0.2 eV per atom above measured ones, but those of Pt's alloys with Cr or Fe (CrPt₃, FePt, FePt₃ and Fe₃Pt) lay about as far below."]}, "notes": ["r²SCAN puts the magnetic metals Cr, Fe and Co too low in energy beside many of their compounds, so one that has been made can seem unstable, most of all where that element is among its competing phases. In our tests, the formation energies of CoSb, Co₂P, Zr₂Co, HfCo₂, FeGe, FeSi and Cr₃Si lay about 0.1 to 0.2 eV per atom above measured ones, but those of Pt's alloys with Cr or Fe (CrPt₃, FePt, FePt₃ and Fe₃Pt) lay about as far below.", "In our tests, without rVV10, r²SCAN made most magnetic metals' net moments too large, a few by over half. A weak moment can be several times too large, and even a large one may not be real."], "structure": {"cell": {"a": 5.912}, "sites": [["Ti", "4a", 0, 0, 0], ["Co", "4c", 0.25, 0.25, 0.25], ["Sn", "4b", 0.5, 0.5, 0.5]], "relaxed_in": "r²SCAN+rVV10", "starting_structure": "a calculated one from the Materials Project", "before_relaxation": {"space_group": "F-43m", "cell": {"a": 5.951}, "sites": [["Ti", "4a", 0, 0, 0], ["Co", "4c", 0.25, 0.25, 0.25], ["Sn", "4b", 0.5, 0.5, 0.5]]}}, "values": {"volume_Å3_per_atom": 17.22, "density_g_per_cm3": 7.25, "formation_energy_eV_per_atom": -0.298, "cohesive_energy_eV_per_atom": 4.76, "band_gap_eV": 0.0, "formation_energy_with_spin_orbit_eV_per_atom": -0.298, "band_gap_with_spin_orbit_eV": 0.0, "magnetic_order": "antiferromagnetic", "net_spin_moment_μB_per_formula_unit": 0.0, "largest_atomic_spin_moment_μB": 0.98}, "notes_on_the_results": {"notes": ["Relaxed TiCoSn: space group F-43m, 3 atoms in the primitive cell, 17.22 Å³ per atom, 7.25 g/cm³", "Neighbours: Ti has 4 Co at 2.56 Å and 6 Sn at 2.96 Å. Co has 4 Ti at 2.56 Å and 4 Sn at 2.56 Å. Sn has 4 Co at 2.56 Å and 6 Ti at 2.96 Å.", "Formation energy: −0.298 eV per atom, from ω-Ti (space group P6/mmm, lower in r²SCAN+rVV10 than its usual form), ferromagnetic fcc Co (space group Fm-3m, lower in r²SCAN+rVV10 than its usual form) and grey Sn (space group Fd-3m).", "Magnetism: antiferromagnetic, with no net moment. Spins are opposed in 2/3 of the Co–Co pairs at 4.18 Å and in none at 5.91 Å. The spins form alternating (100) layers, 3.0 Å apart. The moments within atomic spheres, whose radii are about 0.4 of each atom's shortest bond and so grow with it, are Co ±0.98 μB.", "This is the lowest state found from five collinear starts. On the structure relaxed from parallel spins, rougher runs with fewer k-points give the states these energies in meV per Co, by the share of Co–Co pairs that are opposed: this order (2/3 at 4.18 Å and none at 5.91 Å), −20; 2/3 at 4.18 Å and 1/3 at 5.91 Å, −18.3; parallel, 0; half at 4.18 Å and all at 5.91 Å, +27. With each relaxed and with the full k-points, this state lies 22 meV per Co below parallel spins. The list leaves out the state without moments, which lies at +55.", "Band gap (r²SCAN+rVV10): none, so it is a metal. The density of states at the Fermi level, averaged over about 0.1 eV, is 1.42 per eV per atom.", "In r²SCAN+rVV10 it is a metal with spin–orbit coupling and without it. The coupling lowers the density of states at the Fermi level by 0.01 per eV per atom, to 1.41.", "Spin moments in μB with the coupling (and without it, on the same k-mesh), started from the ground state's own along c: Co 0.98 (0.98). Orbital moments aren't counted.", "In r²SCAN+rVV10 the coupling hardly changes the formation energy."]}, "run_times": {"this_calculation": ["The learned potential PET-OMat, first guess at the structure, which DFT may not use (3 atoms): 9 s on 4 vCPUs (AMD EPYC).", "r²SCAN+rVV10 single point, 7 runs: from 6 s (3 atoms, 9×9×9 k-mesh, light settings) to 30 s (6 atoms, 432 k-points, spin-polarised, light settings) on 4 vCPUs (Intel Xeon), summing to 1.7 min.", "r²SCAN+rVV10 single point, 2 runs (spin-polarised): 7 s (12 atoms, 216 k-points, light settings) and 15 s (6 atoms, 2,048 k-points) on 16 vCPUs (AMD EPYC).", "r²SCAN+rVV10 relaxation (3 atoms, 9×9×9 k-mesh, spin-polarised, 5 steps): 17 s on 4 vCPUs (Intel Xeon).", "r²SCAN+rVV10 relaxation, 2 runs (spin-polarised): 13 s (6 atoms, 392 k-points, 4 steps) and 17 s (3 atoms, 16×16×16 k-mesh, 5 steps) on 16 vCPUs.", "r²SCAN+rVV10 single point with band energies (6 atoms, 2,048 k-points, bands at 207 k-points, spin-polarised): 19 s on 16 vCPUs (AMD EPYC).", "r²SCAN+rVV10 single point with density of states (6 atoms, 245 k-points, 1,960-point k-mesh for the density of states, spin-polarised): 11 s on 16 vCPUs (Intel Xeon).", "r²SCAN+rVV10+SOC single point with density of states (6 atoms, 245 k-points, 1,960-point k-mesh for the density of states): 63 s on 16 vCPUs (Intel Xeon).", "Together these used 47 vCPU-minutes."]}}